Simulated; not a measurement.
{"material": "amorphous SrZrO₃ on GaN", "family": "amorphous insulators on GaN and silicon carbide", "design": {"channel": "GaN", "host": "Sr", "guest": "Zr", "share": 0.5, "nitrogen": 0}, "what": "one periodic stack of amorphous SrZrO₃ and GaN(0001), with two interfaces", "formula": "Ga120Sr21Zr21H18N120O72", "method": "Quenched from the melt with the learned potential PET-MAD, and partly relaxed in r²SCAN with the channel's inner planes held. The barriers use this stack's line-up, HSE06 edges for the channel, and dielectric-dependent PBE0 edges for the vibrating glass. The channel is two mirrored halves, whose backs are capped with hydrogen and face each other across a gap.", "check_against_measurements": {"summary": "Barriers for holes were compared with 18 photoemission values from three groups, mostly of simple oxides on GaN. A change of insulator within one group's values was 0.63 eV off, against 1.03 eV for predicting no change, but among the metal oxides alone it was hardly better than predicting no change. Barriers for electrons failed the same check (1.6 eV off, no better than no change), and oxynitrides, the interface's own dipole and the other properties are unchecked.", "properties": {"barrier for holes": {"bar": "missed, with an error in a change of 0.63 eV, where 0.5 was allowed and predicting no change gives 1.03", "least_change_taken_as_resolved": "0.65 eV"}}, "failed": {"barrier for electrons": "an error in a change of 1.63 eV, against a bar of 0.50 and 1.60 for predicting no change"}}, "known_limit": "Against 12 measured cases on GaN and SiC, ten of this method's conduction edges were within about 0.8 eV, as often high as low. MgO's was about 3 eV too low, and that of an oxide of Al and Ti 1.5 eV too high. So a change in the barrier for electrons between insulators was no better than predicting none.", "caveats": ["By our own rule, a cell is partly crystallised if its cations' strongest Bragg peak is over half a perfect crystal's. Glassy ones have 0.15 to 0.4 of it, and some lie between.", "The hybrid's gaps of these glasses can miss those of real films by about 2 eV either way. Silica's is 9.9 eV against a measured 8.9 (Afanas'ev and Stesmans, 2000), and MgO's barriers on GaN are 2.3 eV for holes and 0.1 for electrons, against a measured 1.2 and 2.8 (Supardan and colleagues, 2019)."], "against_photoemission": "This very pair wasn't compared. In the check's ZrO₂ on GaN, the insulator's conduction edge over the channel's valence edge is 0.32 eV below one group's measured value, and the barrier for holes is 0.75 eV above one group's measured value. This design may miss by another amount.", "quench_ps": 13.8, "partly_crystallised": false, "strongest_bragg_peak_of_the_cations": 0.313, "barriers_ev": {"electrons": 1.986, "holes": 0.464}, "r2scan_gap_at_one_k_point_ev": 1.739, "largest_force_left_ev_angstrom": 0.09, "structure_from_learned_potential": {"lattice_angstrom": [[9.567, 5.524, 0.0], [-9.567, 5.524, 0.0], [0.0, 0.0, 48.201]], "sites_fractional": [["Ga", 0.0011, 0.5036, 0.5844], ["Ga", 0.1736, 0.8337, 0.5864], ["Ga", 0.0032, 0.9945, 0.5826], ["Ga", 0.1671, 0.33, 0.5715], ["Ga", 0.3326, 0.6631, 0.5825], ["Ga", 0.3364, 0.1707, 0.583], ["Ga", 0.502, 0.5025, 0.5793], ["Ga", 0.6724, 0.8406, 0.5804], ["Ga", 0.5015, 0.9964, 0.5837], ["Ga", 0.6712, 0.3328, 0.5828], ["Ga", 0.8264, 0.6638, 0.5832], ["Ga", 0.8401, 0.1668, 0.5838], ["N", 0.1684, 0.6681, 0.5697], ["N", 0.3354, 0.0021, 0.5707], ["N", 0.1681, 0.1628, 0.568], ["N", 0.3333, 0.4993, 0.5671], ["N", 0.4994, 0.8305, 0.5687], ["N", 0.5037, 0.334, 0.5686], ["N", 0.6672, 0.6706, 0.5675], ["N", 0.842, 0.0043, 0.5681], ["N", 0.6708, 0.1641, 0.5704], ["N", 0.8341, 0.5002, 0.5694], ["N", 0.0029, 0.8271, 0.5705], ["N", 0.0013, 0.3359, 0.5688], ["Ga", 0.1665, 0.6674, 0.5292], ["Ga", 0.3331, 0.9991, 0.5294], ["Ga", 0.1668, 0.1628, 0.527], ["Ga", 0.3358, 0.5031, 0.5265], ["Ga", 0.4999, 0.8333, 0.5284], ["Ga", 0.5007, 0.3327, 0.5283], ["Ga", 0.668, 0.668, 0.5276], ["Ga", 0.8349, 0.001, 0.5282], ["Ga", 0.6668, 0.1658, 0.5291], ["Ga", 0.8333, 0.5003, 0.5289], ["Ga", 0.0008, 0.8313, 0.5294], ["Ga", 0.9966, 0.3339, 0.5275], ["N", 0.0, 0.5, 0.5149], ["N", 0.1667, 0.8333, 0.5149], ["N", 0.0, 0.0, 0.5149], ["N", 0.1667, 0.3333, 0.5149], ["N", 0.3333, 0.6667, 0.5149], ["N", 0.3333, 0.1667, 0.5149], ["N", 0.5, 0.5, 0.5149], ["N", 0.6667, 0.8333, 0.5149], ["N", 0.5, 0.0, 0.5149], ["N", 0.6667, 0.3333, 0.5149], ["N", 0.8333, 0.6667, 0.5149], ["N", 0.8333, 0.1667, 0.5149], ["Ga", 0.0, 0.5, 0.4743], ["Ga", 0.1667, 0.8333, 0.4743], ["Ga", 0.0, 0.0, 0.4743], ["Ga", 0.1667, 0.3333, 0.4743], ["Ga", 0.3333, 0.6667, 0.4743], ["Ga", 0.3333, 0.1667, 0.4743], ["Ga", 0.5, 0.5, 0.4743], ["Ga", 0.6667, 0.8333, 0.4743], ["Ga", 0.5, 0.0, 0.4743], ["Ga", 0.6667, 0.3333, 0.4743], ["Ga", 0.8333, 0.6667, 0.4743], ["Ga", 0.8333, 0.1667, 0.4743], ["N", 0.1667, 0.6667, 0.4611], ["N", 0.3333, 1.0, 0.4611], ["N", 0.1667, 0.1667, 0.4611], ["N", 0.3333, 0.5, 0.4611], ["N", 0.5, 0.8333, 0.4611], ["N", 0.5, 0.3333, 0.4611], ["N", 0.6667, 0.6667, 0.4611], ["N", 0.8333, 1.0, 0.4611], ["N", 0.6667, 0.1667, 0.4611], ["N", 0.8333, 0.5, 0.4611], ["N", 0.0, 0.8333, 0.4611], ["N", 1.0, 0.3333, 0.4611], ["Ga", 0.1667, 0.6667, 0.4205], ["Ga", 0.3333, 1.0, 0.4205], ["Ga", 0.1667, 0.1667, 0.4205], ["Ga", 0.3333, 0.5, 0.4205], ["Ga", 0.5, 0.8333, 0.4205], ["Ga", 0.5, 0.3333, 0.4205], ["Ga", 0.6667, 0.6667, 0.4205], ["Ga", 0.8333, 1.0, 0.4205], ["Ga", 0.6667, 0.1667, 0.4205], ["Ga", 0.8333, 0.5, 0.4205], ["Ga", 0.0, 0.8333, 0.4205], ["Ga", 1.0, 0.3333, 0.4205], ["N", 0.0, 0.5, 0.4072], ["N", 0.1667, 0.8333, 0.4072], ["N", 0.0, 0.0, 0.4072], ["N", 0.1667, 0.3333, 0.4072], ["N", 0.3333, 0.6667, 0.4072], ["N", 0.3333, 0.1667, 0.4072], ["N", 0.5, 0.5, 0.4072], ["N", 0.6667, 0.8333, 0.4072], ["N", 0.5, 0.0, 0.4072], ["N", 0.6667, 0.3333, 0.4072], ["N", 0.8333, 0.6667, 0.4072], ["N", 0.8333, 0.1667, 0.4072], ["Ga", 0.0, 0.5, 0.3666], ["Ga", 0.1667, 0.8333, 0.3666], ["Ga", 0.0, 0.0, 0.3666], ["Ga", 0.1667, 0.3333, 0.3666], ["Ga", 0.3333, 0.6667, 0.3666], ["Ga", 0.3333, 0.1667, 0.3666], ["Ga", 0.5, 0.5, 0.3666], ["Ga", 0.6667, 0.8333, 0.3666], ["Ga", 0.5, 0.0, 0.3666], ["Ga", 0.6667, 0.3333, 0.3666], ["Ga", 0.8333, 0.6667, 0.3666], ["Ga", 0.8333, 0.1667, 0.3666], ["N", 0.1667, 0.6667, 0.3533], ["N", 0.3333, 1.0, 0.3533], ["N", 0.1667, 0.1667, 0.3533], ["N", 0.3333, 0.5, 0.3533], ["N", 0.5, 0.8333, 0.3533], ["N", 0.5, 0.3333, 0.3533], ["N", 0.6667, 0.6667, 0.3533], ["N", 0.8333, 1.0, 0.3533], ["N", 0.6667, 0.1667, 0.3533], ["N", 0.8333, 0.5, 0.3533], ["N", 0.0, 0.8333, 0.3533], ["N", 1.0, 0.3333, 0.3533], ["H", 0.3333, 1.0, 0.3321], ["H", 0.1667, 0.1667, 0.3321], ["H", 0.3333, 0.5, 0.3321], ["H", 0.5, 0.8333, 0.3321], ["H", 0.6667, 0.6667, 0.3321], ["H", 0.6667, 0.1667, 0.3321], ["H", 0.8333, 0.5, 0.3321], ["H", 0.0, 0.8333, 0.3321], ["H", 1.0, 0.3333, 0.3321], ["Ga", 0.0054, 0.5212, 0.9982], ["Ga", 0.1831, 0.8327, 0.9982], ["Ga", 0.9995, 0.9944, 0.9982], ["Ga", 0.1585, 0.3339, 0.0001], ["Ga", 0.3327, 0.6588, 0.0006], ["Ga", 0.3335, 0.1701, 0.9998], ["Ga", 0.4987, 0.4955, 0.999], ["Ga", 0.6639, 0.8357, 0.0005], ["Ga", 0.4725, 0.9778, 0.9997], ["Ga", 0.6654, 0.3252, 0.9983], ["Ga", 0.8308, 0.6643, 0.0076], ["Ga", 0.8276, 0.1659, 0.0066], ["N", 0.1725, 0.6678, 0.0149], ["N", 0.3282, 0.0065, 0.0151], ["N", 0.1614, 0.1651, 0.0123], ["N", 0.3306, 0.4909, 0.0138], ["N", 0.496, 0.8284, 0.0141], ["N", 0.5036, 0.3328, 0.0127], ["N", 0.6653, 0.6683, 0.0138], ["N", 0.8363, 0.0005, 0.0127], ["N", 0.6521, 0.1502, 0.0129], ["N", 0.8301, 0.4965, 0.0133], ["N", 0.0056, 0.8299, 0.0113], ["N", 0.9924, 0.3409, 0.0123], ["Ga", 0.1678, 0.6672, 0.0543], ["Ga", 0.333, 0.0012, 0.0546], ["Ga", 0.1668, 0.1667, 0.0532], ["Ga", 0.3333, 0.4991, 0.0539], ["Ga", 0.4989, 0.8331, 0.0542], ["Ga", 0.5003, 0.3332, 0.0533], ["Ga", 0.6642, 0.6662, 0.0547], ["Ga", 0.8341, 0.9986, 0.0544], ["Ga", 0.6625, 0.1643, 0.0541], ["Ga", 0.8332, 0.4972, 0.0544], ["Ga", 0.0037, 0.8351, 0.0539], ["Ga", 0.0012, 0.3364, 0.0541], ["N", 0.0, 0.5, 0.0672], ["N", 0.1667, 0.8333, 0.0672], ["N", 0.0, 0.0, 0.0672], ["N", 0.1667, 0.3333, 0.0672], ["N", 0.3333, 0.6667, 0.0672], ["N", 0.3333, 0.1667, 0.0672], ["N", 0.5, 0.5, 0.0672], ["N", 0.6667, 0.8333, 0.0672], ["N", 0.5, 0.0, 0.0672], ["N", 0.6667, 0.3333, 0.0672], ["N", 0.8333, 0.6667, 0.0672], ["N", 0.8333, 0.1667, 0.0672], ["Ga", 0.0, 0.5, 0.1078], ["Ga", 0.1667, 0.8333, 0.1078], ["Ga", 0.0, 0.0, 0.1078], ["Ga", 0.1667, 0.3333, 0.1078], ["Ga", 0.3333, 0.6667, 0.1078], ["Ga", 0.3333, 0.1667, 0.1078], ["Ga", 0.5, 0.5, 0.1078], ["Ga", 0.6667, 0.8333, 0.1078], ["Ga", 0.5, 0.0, 0.1078], ["Ga", 0.6667, 0.3333, 0.1078], ["Ga", 0.8333, 0.6667, 0.1078], ["Ga", 0.8333, 0.1667, 0.1078], ["N", 0.1667, 0.6667, 0.121], ["N", 0.3333, 1.0, 0.121], ["N", 0.1667, 0.1667, 0.121], ["N", 0.3333, 0.5, 0.121], ["N", 0.5, 0.8333, 0.121], ["N", 0.5, 0.3333, 0.121], ["N", 0.6667, 0.6667, 0.121], ["N", 0.8333, 1.0, 0.121], ["N", 0.6667, 0.1667, 0.121], ["N", 0.8333, 0.5, 0.121], ["N", 0.0, 0.8333, 0.121], ["N", 1.0, 0.3333, 0.121], ["Ga", 0.1667, 0.6667, 0.1616], ["Ga", 0.3333, 1.0, 0.1616], ["Ga", 0.1667, 0.1667, 0.1616], ["Ga", 0.3333, 0.5, 0.1616], ["Ga", 0.5, 0.8333, 0.1616], ["Ga", 0.5, 0.3333, 0.1616], ["Ga", 0.6667, 0.6667, 0.1616], ["Ga", 0.8333, 1.0, 0.1616], ["Ga", 0.6667, 0.1667, 0.1616], ["Ga", 0.8333, 0.5, 0.1616], ["Ga", 0.0, 0.8333, 0.1616], ["Ga", 1.0, 0.3333, 0.1616], ["N", 0.0, 0.5, 0.1749], ["N", 0.1667, 0.8333, 0.1749], ["N", 0.0, 0.0, 0.1749], ["N", 0.1667, 0.3333, 0.1749], ["N", 0.3333, 0.6667, 0.1749], ["N", 0.3333, 0.1667, 0.1749], ["N", 0.5, 0.5, 0.1749], ["N", 0.6667, 0.8333, 0.1749], ["N", 0.5, 0.0, 0.1749], ["N", 0.6667, 0.3333, 0.1749], ["N", 0.8333, 0.6667, 0.1749], ["N", 0.8333, 0.1667, 0.1749], ["Ga", 0.0, 0.5, 0.2155], ["Ga", 0.1667, 0.8333, 0.2155], ["Ga", 0.0, 0.0, 0.2155], ["Ga", 0.1667, 0.3333, 0.2155], ["Ga", 0.3333, 0.6667, 0.2155], ["Ga", 0.3333, 0.1667, 0.2155], ["Ga", 0.5, 0.5, 0.2155], ["Ga", 0.6667, 0.8333, 0.2155], ["Ga", 0.5, 0.0, 0.2155], ["Ga", 0.6667, 0.3333, 0.2155], ["Ga", 0.8333, 0.6667, 0.2155], ["Ga", 0.8333, 0.1667, 0.2155], ["N", 0.1667, 0.6667, 0.2288], ["N", 0.3333, 1.0, 0.2288], ["N", 0.1667, 0.1667, 0.2288], ["N", 0.3333, 0.5, 0.2288], ["N", 0.5, 0.8333, 0.2288], ["N", 0.5, 0.3333, 0.2288], ["N", 0.6667, 0.6667, 0.2288], ["N", 0.8333, 1.0, 0.2288], ["N", 0.6667, 0.1667, 0.2288], ["N", 0.8333, 0.5, 0.2288], ["N", 0.0, 0.8333, 0.2288], ["N", 1.0, 0.3333, 0.2288], ["H", 0.3333, 1.0, 0.25], ["H", 0.1667, 0.1667, 0.25], ["H", 0.3333, 0.5, 0.25], ["H", 0.5, 0.8333, 0.25], ["H", 0.6667, 0.6667, 0.25], ["H", 0.6667, 0.1667, 0.25], ["H", 0.8333, 0.5, 0.25], ["H", 0.0, 0.8333, 0.25], ["H", 1.0, 0.3333, 0.25], ["O", 0.1782, 0.8074, 0.9093], ["Zr", 0.7346, 0.02, 0.8157], ["Sr", 0.225, 0.04, 0.6581], ["O", 0.8292, 0.1145, 0.8519], ["Zr", 0.5755, 0.4498, 0.7757], ["O", 0.4106, 0.447, 0.802], ["O", 0.6524, 0.8405, 0.9633], ["O", 0.7822, 0.649, 0.6205], ["O", 0.5318, 0.2482, 0.7776], ["O", 0.8029, 0.8262, 0.6658], ["O", 0.1654, 0.2098, 0.9068], ["O", 0.9206, 0.3156, 0.7231], ["O", 0.9343, 0.9815, 0.8179], ["O", 0.1376, 0.3127, 0.8418], ["O", 0.1988, 0.8319, 0.6255], ["O", 0.6797, 0.837, 0.7918], ["Zr", 0.2394, 0.7082, 0.9356], ["O", 0.0619, 0.1397, 0.6682], ["Sr", 0.5219, 0.2032, 0.9285], ["O", 0.9448, 0.4163, 0.8626], ["Zr", 0.5048, 0.8556, 0.763], ["O", 0.4905, 0.5108, 0.6171], ["O", 0.1352, 0.6502, 0.7337], ["Zr", 0.1556, 0.1704, 0.9453], ["Sr", 0.6422, 0.1392, 0.6543], ["Zr", 0.3297, 0.2985, 0.8326], ["O", 0.2246, 0.6827, 0.8563], ["Sr", 0.4516, 0.6662, 0.827], ["Sr", 0.6643, 0.5387, 0.8733], ["O", 0.3291, 0.1814, 0.9611], ["O", 0.2124, 0.1765, 0.7941], ["Sr", 0.9292, 0.7539, 0.7286], ["O", 0.727, 0.2362, 0.8253], ["O", 0.4787, 0.2405, 0.8372], ["Zr", 0.5313, 0.6743, 0.9411], ["O", 0.5102, 0.8074, 0.723], ["Sr", 0.2317, 0.4055, 0.7701], ["O", 0.2032, 0.0843, 0.8486], ["Zr", 0.8862, 0.0169, 0.6435], ["O", 0.4945, 0.2435, 0.6726], ["Sr", 0.1533, 0.7176, 0.786], ["O", 0.6752, 0.7042, 0.9131], ["O", 0.1025, 0.5368, 0.9123], ["Zr", 0.5198, 0.1255, 0.8107], ["Sr", 0.4097, 0.5556, 0.702], ["O", 0.1275, 0.2123, 0.7341], ["Zr", 0.2914, 0.8389, 0.7102], ["O", 0.5204, 0.7543, 0.6661], ["Sr", 0.9589, 0.0463, 0.7676], ["O", 0.8768, 0.1718, 0.6215], ["O", 0.6547, 0.3208, 0.6211], ["Zr", 0.9747, 0.3299, 0.8266], ["O", 0.3256, 0.8783, 0.9698], ["O", 0.3689, 0.9189, 0.7492], ["O", 0.8983, 0.1864, 0.7946], ["O", 0.5412, 0.0718, 0.8884], ["Sr", 0.2884, 0.1079, 0.7489], ["O", 0.5555, 0.514, 0.6678], ["O", 0.3634, 0.69, 0.7818], ["O", 0.0383, 0.6101, 0.9634], ["Zr", 0.9959, 0.19, 0.7041], ["Sr", 0.3255, 0.9395, 0.864], ["O", 0.6215, 0.0489, 0.7812], ["Sr", 0.6336, 0.9017, 0.8869], ["O", 0.7926, 0.0657, 0.6779], ["O", 0.1346, 0.4039, 0.6881], ["O", 0.2028, 0.6784, 0.6781], ["O", 0.6884, 0.5648, 0.8096], ["Sr", 0.9028, 0.3519, 0.936], ["O", 0.173, 0.922, 0.7072], ["Zr", 0.6323, 0.6852, 0.6408], ["O", 0.3115, 0.9653, 0.8099], ["Sr", 0.8047, 0.3162, 0.7678], ["O", 0.1086, 0.3032, 0.9629], ["O", 0.408, 0.7171, 0.9135], ["O", 0.699, 0.3012, 0.963], ["O", 0.3352, 0.2057, 0.6206], ["Zr", 0.1298, 0.9788, 0.8118], ["Sr", 0.2313, 0.4493, 0.8856], ["Zr", 0.8049, 0.7654, 0.8183], ["O", 0.0409, 0.4669, 0.7966], ["O", 0.7134, 0.3641, 0.8989], ["Sr", 0.6455, 0.447, 0.7068], ["O", 0.5226, 0.5129, 0.9617], ["Sr", 0.1277, 0.3936, 0.6379], ["O", 0.0085, 0.9793, 0.9596], ["Zr", 0.039, 0.5089, 0.7045], ["O", 0.9939, 0.775, 0.8248], ["O", 0.024, 0.9922, 0.6202], ["Zr", 0.6959, 0.8594, 0.6994], ["Zr", 0.0509, 0.6177, 0.878], ["O", 0.9133, 0.678, 0.8845], ["O", 0.7518, 0.5058, 0.7538], ["O", 0.4497, 0.4294, 0.7429], ["Zr", 0.5117, 0.3527, 0.6392], ["O", 0.7024, 0.8666, 0.6182], ["O", 0.8152, 0.1618, 0.9044], ["Zr", 0.7318, 0.2254, 0.875], ["O", 0.4929, 0.9656, 0.6214], ["O", 0.3356, 0.6316, 0.9635], ["Sr", 0.0043, 0.0758, 0.8685], ["O", 0.8644, 0.9855, 0.7229], ["Zr", 0.3598, 0.8002, 0.6454], ["Sr", 0.916, 0.7474, 0.9299], ["O", 0.0676, 0.8982, 0.7704], ["O", 0.7007, 0.7773, 0.8504], ["O", 0.3199, 0.6367, 0.6203], ["O", 0.686, 0.6914, 0.7147], ["O", 0.5426, 0.9484, 0.834], ["O", 0.4179, 0.4585, 0.8604], ["Sr", 0.9702, 0.6599, 0.6464], ["O", 0.4124, 0.9454, 0.6774], ["O", 0.8943, 0.5516, 0.6921], ["O", 0.9984, 0.4932, 0.6217]]}, "structure_after_r2scan": {"lattice_angstrom": [[9.567, 5.524, 0.0], [-9.567, 5.524, 0.0], [0.0, 0.0, 48.201]], "sites_fractional": [["Ga", 0.001, 0.5059, 0.5842], ["Ga", 0.174, 0.8358, 0.5863], ["Ga", 0.0029, 0.9959, 0.5829], ["Ga", 0.1672, 0.3315, 0.572], ["Ga", 0.3328, 0.6656, 0.5827], ["Ga", 0.3371, 0.1732, 0.5832], ["Ga", 0.5027, 0.505, 0.5797], ["Ga", 0.6724, 0.8418, 0.5807], ["Ga", 0.5015, 0.9981, 0.5839], ["Ga", 0.6705, 0.3344, 0.583], ["Ga", 0.8264, 0.6653, 0.5837], ["Ga", 0.8399, 0.1682, 0.5835], ["N", 0.169, 0.6703, 0.5695], ["N", 0.336, 0.0045, 0.5706], ["N", 0.1682, 0.1642, 0.5681], ["N", 0.3336, 0.501, 0.5674], ["N", 0.4999, 0.8324, 0.5688], ["N", 0.5039, 0.3364, 0.5686], ["N", 0.668, 0.6724, 0.5676], ["N", 0.8421, 0.0056, 0.5681], ["N", 0.6705, 0.1659, 0.5703], ["N", 0.8335, 0.5017, 0.5695], ["N", 0.0028, 0.8287, 0.5706], ["N", 0.0017, 0.3378, 0.5687], ["Ga", 0.1666, 0.6678, 0.5293], ["Ga", 0.3332, 0.9996, 0.5296], ["Ga", 0.1667, 0.163, 0.5273], ["Ga", 0.3359, 0.5032, 0.5269], ["Ga", 0.5, 0.8335, 0.5286], ["Ga", 0.5009, 0.3332, 0.5285], ["Ga", 0.6682, 0.6683, 0.5279], ["Ga", 0.8348, 0.001, 0.5283], ["Ga", 0.6666, 0.1661, 0.5293], ["Ga", 0.8331, 0.5006, 0.5291], ["Ga", 0.0007, 0.8314, 0.5297], ["Ga", 0.9969, 0.3342, 0.5277], ["N", 0.0, 0.5, 0.5149], ["N", 0.1667, 0.8333, 0.5149], ["N", 0.0, 0.0, 0.5149], ["N", 0.1667, 0.3333, 0.5149], ["N", 0.3333, 0.6667, 0.5149], ["N", 0.3333, 0.1667, 0.5149], ["N", 0.5, 0.5, 0.5149], ["N", 0.6667, 0.8333, 0.5149], ["N", 0.5, 0.0, 0.5149], ["N", 0.6667, 0.3333, 0.5149], ["N", 0.8333, 0.6667, 0.5149], ["N", 0.8333, 0.1667, 0.5149], ["Ga", 0.0, 0.5, 0.4743], ["Ga", 0.1667, 0.8333, 0.4743], ["Ga", 0.0, 0.0, 0.4743], ["Ga", 0.1667, 0.3333, 0.4743], ["Ga", 0.3333, 0.6667, 0.4743], ["Ga", 0.3333, 0.1667, 0.4743], ["Ga", 0.5, 0.5, 0.4743], ["Ga", 0.6667, 0.8333, 0.4743], ["Ga", 0.5, 0.0, 0.4743], ["Ga", 0.6667, 0.3333, 0.4743], ["Ga", 0.8333, 0.6667, 0.4743], ["Ga", 0.8333, 0.1667, 0.4743], ["N", 0.1667, 0.6667, 0.4611], ["N", 0.3333, 1.0, 0.4611], ["N", 0.1667, 0.1667, 0.4611], ["N", 0.3333, 0.5, 0.4611], ["N", 0.5, 0.8333, 0.4611], ["N", 0.5, 0.3333, 0.4611], ["N", 0.6667, 0.6667, 0.4611], ["N", 0.8333, 1.0, 0.4611], ["N", 0.6667, 0.1667, 0.4611], ["N", 0.8333, 0.5, 0.4611], ["N", 0.0, 0.8333, 0.4611], ["N", 1.0, 0.3333, 0.4611], ["Ga", 0.1667, 0.6667, 0.4205], ["Ga", 0.3333, 1.0, 0.4205], ["Ga", 0.1667, 0.1667, 0.4205], ["Ga", 0.3333, 0.5, 0.4205], ["Ga", 0.5, 0.8333, 0.4205], ["Ga", 0.5, 0.3333, 0.4205], ["Ga", 0.6667, 0.6667, 0.4205], ["Ga", 0.8333, 1.0, 0.4205], ["Ga", 0.6667, 0.1667, 0.4205], ["Ga", 0.8333, 0.5, 0.4205], ["Ga", 0.0, 0.8333, 0.4205], ["Ga", 1.0, 0.3333, 0.4205], ["N", 0.0, 0.5, 0.4072], ["N", 0.1667, 0.8333, 0.4072], ["N", 0.0, 0.0, 0.4072], ["N", 0.1667, 0.3333, 0.4072], ["N", 0.3333, 0.6667, 0.4072], ["N", 0.3333, 0.1667, 0.4072], ["N", 0.5, 0.5, 0.4072], ["N", 0.6667, 0.8333, 0.4072], ["N", 0.5, 0.0, 0.4072], ["N", 0.6667, 0.3333, 0.4072], ["N", 0.8333, 0.6667, 0.4072], ["N", 0.8333, 0.1667, 0.4072], ["Ga", 0.0, 0.5, 0.3666], ["Ga", 0.1667, 0.8333, 0.3666], ["Ga", 0.0, 0.0, 0.3666], ["Ga", 0.1667, 0.3333, 0.3666], ["Ga", 0.3333, 0.6667, 0.3666], ["Ga", 0.3333, 0.1667, 0.3666], ["Ga", 0.5, 0.5, 0.3666], ["Ga", 0.6667, 0.8333, 0.3666], ["Ga", 0.5, 0.0, 0.3666], ["Ga", 0.6667, 0.3333, 0.3666], ["Ga", 0.8333, 0.6667, 0.3666], ["Ga", 0.8333, 0.1667, 0.3666], ["N", 0.1667, 0.6667, 0.3533], ["N", 0.3333, 1.0, 0.3533], ["N", 0.1667, 0.1667, 0.3533], ["N", 0.3333, 0.5, 0.3533], ["N", 0.5, 0.8333, 0.3533], ["N", 0.5, 0.3333, 0.3533], ["N", 0.6667, 0.6667, 0.3533], ["N", 0.8333, 1.0, 0.3533], ["N", 0.6667, 0.1667, 0.3533], ["N", 0.8333, 0.5, 0.3533], ["N", 0.0, 0.8333, 0.3533], ["N", 1.0, 0.3333, 0.3533], ["H", 0.3333, 1.0, 0.3321], ["H", 0.1667, 0.1667, 0.3321], ["H", 0.3333, 0.5, 0.3321], ["H", 0.5, 0.8333, 0.3321], ["H", 0.6667, 0.6667, 0.3321], ["H", 0.6667, 0.1667, 0.3321], ["H", 0.8333, 0.5, 0.3321], ["H", 0.0, 0.8333, 0.3321], ["H", 1.0, 0.3333, 0.3321], ["Ga", 0.0062, 0.5265, 0.9993], ["Ga", 0.1731, 0.8209, 0.9952], ["Ga", 0.9988, 0.9938, 0.9986], ["Ga", 0.1582, 0.3345, 0.9995], ["Ga", 0.3344, 0.6586, 0.9995], ["Ga", 0.3321, 0.1679, 0.9994], ["Ga", 0.4988, 0.4952, 0.9976], ["Ga", 0.6645, 0.8362, 0.0002], ["Ga", 0.47, 0.9775, 0.999], ["Ga", 0.6662, 0.327, 0.9982], ["Ga", 0.8314, 0.6655, 0.0067], ["Ga", 0.8273, 0.1666, 0.0059], ["N", 0.177, 0.6678, 0.0151], ["N", 0.3223, 0.0012, 0.0142], ["N", 0.161, 0.1661, 0.0123], ["N", 0.3316, 0.491, 0.0131], ["N", 0.4964, 0.829, 0.0136], ["N", 0.5028, 0.3328, 0.0123], ["N", 0.6644, 0.6674, 0.0133], ["N", 0.8359, 0.0015, 0.0129], ["N", 0.6517, 0.1513, 0.0124], ["N", 0.8299, 0.4976, 0.0138], ["N", 0.0039, 0.8306, 0.0121], ["N", 0.9925, 0.3425, 0.0121], ["Ga", 0.169, 0.6681, 0.0542], ["Ga", 0.3316, 0.0003, 0.0536], ["Ga", 0.1668, 0.1669, 0.053], ["Ga", 0.3335, 0.4993, 0.0533], ["Ga", 0.4985, 0.833, 0.0537], ["Ga", 0.5, 0.3333, 0.0529], ["Ga", 0.6642, 0.6661, 0.0542], ["Ga", 0.8341, 0.9988, 0.0541], ["Ga", 0.6619, 0.164, 0.0537], ["Ga", 0.833, 0.4979, 0.0544], ["Ga", 0.0039, 0.8351, 0.0536], ["Ga", 0.0012, 0.3367, 0.0538], ["N", 0.0, 0.5, 0.0672], ["N", 0.1667, 0.8333, 0.0672], ["N", 0.0, 0.0, 0.0672], ["N", 0.1667, 0.3333, 0.0672], ["N", 0.3333, 0.6667, 0.0672], ["N", 0.3333, 0.1667, 0.0672], ["N", 0.5, 0.5, 0.0672], ["N", 0.6667, 0.8333, 0.0672], ["N", 0.5, 0.0, 0.0672], ["N", 0.6667, 0.3333, 0.0672], ["N", 0.8333, 0.6667, 0.0672], ["N", 0.8333, 0.1667, 0.0672], ["Ga", 0.0, 0.5, 0.1078], ["Ga", 0.1667, 0.8333, 0.1078], ["Ga", 0.0, 0.0, 0.1078], ["Ga", 0.1667, 0.3333, 0.1078], ["Ga", 0.3333, 0.6667, 0.1078], ["Ga", 0.3333, 0.1667, 0.1078], ["Ga", 0.5, 0.5, 0.1078], ["Ga", 0.6667, 0.8333, 0.1078], ["Ga", 0.5, 0.0, 0.1078], ["Ga", 0.6667, 0.3333, 0.1078], ["Ga", 0.8333, 0.6667, 0.1078], ["Ga", 0.8333, 0.1667, 0.1078], ["N", 0.1667, 0.6667, 0.121], ["N", 0.3333, 1.0, 0.121], ["N", 0.1667, 0.1667, 0.121], ["N", 0.3333, 0.5, 0.121], ["N", 0.5, 0.8333, 0.121], ["N", 0.5, 0.3333, 0.121], ["N", 0.6667, 0.6667, 0.121], ["N", 0.8333, 1.0, 0.121], ["N", 0.6667, 0.1667, 0.121], ["N", 0.8333, 0.5, 0.121], ["N", 0.0, 0.8333, 0.121], ["N", 1.0, 0.3333, 0.121], ["Ga", 0.1667, 0.6667, 0.1616], ["Ga", 0.3333, 1.0, 0.1616], ["Ga", 0.1667, 0.1667, 0.1616], ["Ga", 0.3333, 0.5, 0.1616], ["Ga", 0.5, 0.8333, 0.1616], ["Ga", 0.5, 0.3333, 0.1616], ["Ga", 0.6667, 0.6667, 0.1616], ["Ga", 0.8333, 1.0, 0.1616], ["Ga", 0.6667, 0.1667, 0.1616], ["Ga", 0.8333, 0.5, 0.1616], ["Ga", 0.0, 0.8333, 0.1616], ["Ga", 1.0, 0.3333, 0.1616], ["N", 0.0, 0.5, 0.1749], ["N", 0.1667, 0.8333, 0.1749], ["N", 0.0, 0.0, 0.1749], ["N", 0.1667, 0.3333, 0.1749], ["N", 0.3333, 0.6667, 0.1749], ["N", 0.3333, 0.1667, 0.1749], ["N", 0.5, 0.5, 0.1749], ["N", 0.6667, 0.8333, 0.1749], ["N", 0.5, 0.0, 0.1749], ["N", 0.6667, 0.3333, 0.1749], ["N", 0.8333, 0.6667, 0.1749], ["N", 0.8333, 0.1667, 0.1749], ["Ga", 0.0, 0.5, 0.2155], ["Ga", 0.1667, 0.8333, 0.2155], ["Ga", 0.0, 0.0, 0.2155], ["Ga", 0.1667, 0.3333, 0.2155], ["Ga", 0.3333, 0.6667, 0.2155], ["Ga", 0.3333, 0.1667, 0.2155], ["Ga", 0.5, 0.5, 0.2155], ["Ga", 0.6667, 0.8333, 0.2155], ["Ga", 0.5, 0.0, 0.2155], ["Ga", 0.6667, 0.3333, 0.2155], ["Ga", 0.8333, 0.6667, 0.2155], ["Ga", 0.8333, 0.1667, 0.2155], ["N", 0.1667, 0.6667, 0.2288], ["N", 0.3333, 1.0, 0.2288], ["N", 0.1667, 0.1667, 0.2288], ["N", 0.3333, 0.5, 0.2288], ["N", 0.5, 0.8333, 0.2288], ["N", 0.5, 0.3333, 0.2288], ["N", 0.6667, 0.6667, 0.2288], ["N", 0.8333, 1.0, 0.2288], ["N", 0.6667, 0.1667, 0.2288], ["N", 0.8333, 0.5, 0.2288], ["N", 0.0, 0.8333, 0.2288], ["N", 1.0, 0.3333, 0.2288], ["H", 0.3333, 1.0, 0.25], ["H", 0.1667, 0.1667, 0.25], ["H", 0.3333, 0.5, 0.25], ["H", 0.5, 0.8333, 0.25], ["H", 0.6667, 0.6667, 0.25], ["H", 0.6667, 0.1667, 0.25], ["H", 0.8333, 0.5, 0.25], ["H", 0.0, 0.8333, 0.25], ["H", 1.0, 0.3333, 0.25], ["O", 0.1867, 0.8249, 0.9084], ["Zr", 0.7362, 0.0333, 0.817], ["Sr", 0.2253, 0.0475, 0.6581], ["O", 0.8366, 0.1375, 0.8523], ["Zr", 0.5775, 0.4684, 0.7776], ["O", 0.4122, 0.4702, 0.8032], ["O", 0.6604, 0.8427, 0.9629], ["O", 0.7848, 0.6539, 0.6209], ["O", 0.5418, 0.2706, 0.7785], ["O", 0.8051, 0.8371, 0.6661], ["O", 0.1569, 0.2015, 0.907], ["O", 0.9229, 0.3293, 0.7236], ["O", 0.9407, 0.0042, 0.8173], ["O", 0.1369, 0.3239, 0.8421], ["O", 0.2, 0.8373, 0.625], ["O", 0.6923, 0.8627, 0.7892], ["Zr", 0.2587, 0.7351, 0.9346], ["O", 0.0648, 0.1543, 0.6675], ["Sr", 0.535, 0.2555, 0.9271], ["O", 0.9623, 0.4362, 0.8643], ["Zr", 0.5095, 0.8788, 0.7636], ["O", 0.4956, 0.5193, 0.6173], ["O", 0.1491, 0.6639, 0.7344], ["Zr", 0.1511, 0.1668, 0.9455], ["Sr", 0.6395, 0.1454, 0.655], ["Zr", 0.3277, 0.3162, 0.8329], ["O", 0.2257, 0.7114, 0.8545], ["Sr", 0.4389, 0.6833, 0.8297], ["Sr", 0.6687, 0.5578, 0.8683], ["O", 0.3282, 0.1849, 0.961], ["O", 0.2174, 0.2004, 0.7938], ["Sr", 0.9321, 0.7795, 0.7286], ["O", 0.7334, 0.2658, 0.828], ["O", 0.4815, 0.2653, 0.8378], ["Zr", 0.5359, 0.6831, 0.9398], ["O", 0.5163, 0.8254, 0.7236], ["Sr", 0.2361, 0.4275, 0.7706], ["O", 0.2038, 0.1005, 0.8481], ["Zr", 0.888, 0.0258, 0.6437], ["O", 0.4944, 0.2514, 0.6732], ["Sr", 0.1557, 0.7338, 0.7872], ["O", 0.6755, 0.7105, 0.9116], ["O", 0.1132, 0.5582, 0.9141], ["Zr", 0.5258, 0.1486, 0.8122], ["Sr", 0.4134, 0.5683, 0.7032], ["O", 0.1333, 0.2334, 0.7335], ["Zr", 0.2952, 0.8531, 0.7106], ["O", 0.5213, 0.7627, 0.6662], ["Sr", 0.9623, 0.0724, 0.7673], ["O", 0.8778, 0.1767, 0.6208], ["O", 0.6524, 0.3249, 0.6211], ["Zr", 0.9765, 0.345, 0.8273], ["O", 0.3338, 0.884, 0.9689], ["O", 0.3772, 0.9424, 0.7483], ["O", 0.8938, 0.2029, 0.7955], ["O", 0.5496, 0.111, 0.8888], ["Sr", 0.2951, 0.1326, 0.7481], ["O", 0.5539, 0.5208, 0.6685], ["O", 0.3706, 0.715, 0.7831], ["O", 0.0463, 0.6531, 0.9679], ["Zr", 0.9992, 0.2048, 0.7038], ["Sr", 0.3305, 0.9703, 0.8644], ["O", 0.6228, 0.0686, 0.7833], ["Sr", 0.6367, 0.9321, 0.8869], ["O", 0.7947, 0.0771, 0.6778], ["O", 0.1339, 0.4157, 0.6879], ["O", 0.204, 0.6894, 0.6781], ["O", 0.686, 0.5828, 0.8129], ["Sr", 0.9095, 0.364, 0.9359], ["O", 0.1751, 0.933, 0.7064], ["Zr", 0.6362, 0.693, 0.6421], ["O", 0.3181, 0.9898, 0.81], ["Sr", 0.8102, 0.3384, 0.7686], ["O", 0.1064, 0.3036, 0.9625], ["O", 0.4272, 0.7532, 0.914], ["O", 0.706, 0.3156, 0.9627], ["O", 0.338, 0.2136, 0.6205], ["Zr", 0.134, 0.0001, 0.8103], ["Sr", 0.2097, 0.434, 0.8869], ["Zr", 0.8049, 0.7878, 0.8154], ["O", 0.0483, 0.4825, 0.7969], ["O", 0.7368, 0.4008, 0.899], ["Sr", 0.6505, 0.4626, 0.7083], ["O", 0.5241, 0.5156, 0.9602], ["Sr", 0.1299, 0.402, 0.6385], ["O", 0.0052, 0.9772, 0.96], ["Zr", 0.0444, 0.5239, 0.7054], ["O", 0.9923, 0.7937, 0.8199], ["O", 0.0235, 0.9969, 0.6204], ["Zr", 0.6977, 0.8737, 0.7], ["Zr", 0.0625, 0.6412, 0.8786], ["O", 0.9256, 0.7057, 0.8814], ["O", 0.7557, 0.5326, 0.756], ["O", 0.4533, 0.4421, 0.7442], ["Zr", 0.5129, 0.3603, 0.6399], ["O", 0.7029, 0.8702, 0.6181], ["O", 0.8203, 0.1807, 0.9046], ["Zr", 0.7436, 0.2537, 0.8751], ["O", 0.4944, 0.9705, 0.6214], ["O", 0.3357, 0.6333, 0.9622], ["Sr", 0.9953, 0.068, 0.8675], ["O", 0.8726, 0.9965, 0.7223], ["Zr", 0.3613, 0.806, 0.646], ["Sr", 0.9093, 0.7525, 0.9279], ["O", 0.0764, 0.9288, 0.7687], ["O", 0.7077, 0.8172, 0.8477], ["O", 0.3198, 0.6422, 0.6204], ["O", 0.6848, 0.7026, 0.714], ["O", 0.5472, 0.9721, 0.8359], ["O", 0.4113, 0.4738, 0.8622], ["Sr", 0.9742, 0.6678, 0.6471], ["O", 0.4142, 0.9545, 0.6771], ["O", 0.8982, 0.5652, 0.6933], ["O", 0.9994, 0.4998, 0.6215]]}, "definitions": "The barrier for holes is the channel's valence edge less the insulator's, and that for electrons is the insulator's conduction edge less the channel's. By our own rule, the glass's valence edge passes over one filled level for every 20 anions, which in oxides usually puts it 0.2 to 0.7 eV under the highest, and with nitrogen can put it further. Its conduction edge passes over up to as many empty levels that are spread over fewer than ten atoms.", "run_times": ["r²SCAN and HSE06 on the channel's crystal (4 atoms): 11 s on 16 vCPUs (Intel Xeon).", "melt, quench and vibrations of the glass with PET-MAD, 6 runs (100 atoms): 1,918 to 2,003 s each on 4 vCPUs (AMD EPYC).", "r²SCAN relaxation of the glass in the DFT code, 6 runs (100 atoms): 253 to 902 s each on 16 vCPUs (AMD EPYC, Intel Xeon).", "levels of the glass in the DFT code, once with HSE06 and twice with dielectric-dependent PBE0, 6 runs (100 atoms): 263 to 706 s each on 16 vCPUs (AMD EPYC, Intel Xeon).", "melt and quench of the insulator on the channel with PET-MAD, 10 runs (282 atoms): 787 to 1,663 s each on 16 vCPUs (AMD EPYC, Intel Xeon).", "r²SCAN relaxation of the stack in the DFT code, 10 runs (372 atoms): 418 to 1,068 s each on 16 vCPUs (AMD EPYC, Intel Xeon)."]}